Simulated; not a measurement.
{"material": "amorphous Sc₀.₇Si₀.₃O₁N₀.₄₃ on GaN", "family": "amorphous insulators on GaN and silicon carbide", "design": {"channel": "GaN", "host": "Sc", "guest": "Si", "share": 0.3, "nitrogen": 0.3}, "what": "one periodic stack of amorphous Sc₀.₇Si₀.₃O₁N₀.₄₃ and GaN(0001), with two interfaces", "formula": "Ga120Sc35H18N143O57Si15", "method": "Quenched from the melt with the learned potential PET-MAD, and partly relaxed in r²SCAN with the channel's inner planes held. The barriers use this stack's line-up, HSE06 edges for the channel, and dielectric-dependent PBE0 edges for the vibrating glass. The channel is two mirrored halves, whose backs are capped with hydrogen and face each other across a gap.", "check_against_measurements": {"summary": "Barriers for holes were compared with 18 photoemission values from three groups, mostly of simple oxides on GaN. A change of insulator within one group's values was 0.63 eV off, against 1.03 eV for predicting no change, but among the metal oxides alone it was hardly better than predicting no change. Barriers for electrons failed the same check (1.6 eV off, no better than no change), and oxynitrides, the interface's own dipole and the other properties are unchecked.", "properties": {"barrier for holes": {"bar": "missed, with an error in a change of 0.63 eV, where 0.5 was allowed and predicting no change gives 1.03", "least_change_taken_as_resolved": "0.65 eV"}}, "failed": {"barrier for electrons": "an error in a change of 1.63 eV, against a bar of 0.50 and 1.60 for predicting no change"}}, "known_limit": "Against 12 measured cases on GaN and SiC, ten of this method's conduction edges were within about 0.8 eV, as often high as low. MgO's was about 3 eV too low, and that of an oxide of Al and Ti 1.5 eV too high. So a change in the barrier for electrons between insulators was no better than predicting none.", "caveats": ["By our own rule, a cell is partly crystallised if its cations' strongest Bragg peak is over half a perfect crystal's. Glassy ones have 0.15 to 0.4 of it, and some lie between.", "The hybrid's gaps of these glasses can miss those of real films by about 2 eV either way. Silica's is 9.9 eV against a measured 8.9 (Afanas'ev and Stesmans, 2000), and MgO's barriers on GaN are 2.3 eV for holes and 0.1 for electrons, against a measured 1.2 and 2.8 (Supardan and colleagues, 2019)."], "quench_ps": 13.8, "partly_crystallised": false, "strongest_bragg_peak_of_the_cations": 0.262, "barriers_ev": {"electrons": 1.478, "holes": 0.21}, "r2scan_gap_at_one_k_point_ev": 1.839, "largest_force_left_ev_angstrom": 0.129, "structure_from_learned_potential": {"lattice_angstrom": [[9.567, 5.524, 0.0], [-9.567, 5.524, 0.0], [0.0, 0.0, 47.446]], "sites_fractional": [["Ga", 0.9991, 0.5021, 0.5873], ["Ga", 0.1664, 0.8405, 0.5962], ["Ga", 0.9959, 0.007, 0.59], ["Ga", 0.1618, 0.3345, 0.5919], ["Ga", 0.3238, 0.6606, 0.589], ["Ga", 0.3303, 0.1682, 0.5901], ["Ga", 0.5026, 0.4982, 0.595], ["Ga", 0.657, 0.8254, 0.5936], ["Ga", 0.4952, 0.0064, 0.5934], ["Ga", 0.6663, 0.3348, 0.5861], ["Ga", 0.8294, 0.6687, 0.5882], ["Ga", 0.8264, 0.1657, 0.5894], ["N", 0.1639, 0.6735, 0.5776], ["N", 0.3289, 0.0, 0.5778], ["N", 0.1631, 0.1707, 0.5775], ["N", 0.3333, 0.4969, 0.579], ["N", 0.4933, 0.8332, 0.5796], ["N", 0.499, 0.336, 0.5764], ["N", 0.6593, 0.6645, 0.5778], ["N", 0.8222, 0.9948, 0.5783], ["N", 0.6623, 0.1648, 0.5767], ["N", 0.8335, 0.5026, 0.5759], ["N", 0.0001, 0.84, 0.5787], ["N", 0.9963, 0.332, 0.5767], ["Ga", 0.1669, 0.6695, 0.5364], ["Ga", 0.3326, 0.9992, 0.5372], ["Ga", 0.1666, 0.1674, 0.5364], ["Ga", 0.3341, 0.499, 0.5371], ["Ga", 0.4998, 0.8342, 0.5375], ["Ga", 0.4989, 0.3342, 0.536], ["Ga", 0.6643, 0.666, 0.5368], ["Ga", 0.8312, 0.9981, 0.5367], ["Ga", 0.6654, 0.1651, 0.5358], ["Ga", 0.8336, 0.5007, 0.5351], ["Ga", 0.0019, 0.835, 0.5371], ["Ga", 0.0001, 0.3327, 0.5359], ["N", 0.0, 0.5, 0.5231], ["N", 0.1667, 0.8333, 0.5231], ["N", 0.0, 0.0, 0.5231], ["N", 0.1667, 0.3333, 0.5231], ["N", 0.3333, 0.6667, 0.5231], ["N", 0.3333, 0.1667, 0.5231], ["N", 0.5, 0.5, 0.5231], ["N", 0.6667, 0.8333, 0.5231], ["N", 0.5, 0.0, 0.5231], ["N", 0.6667, 0.3333, 0.5231], ["N", 0.8333, 0.6667, 0.5231], ["N", 0.8333, 0.1667, 0.5231], ["Ga", 0.0, 0.5, 0.4819], ["Ga", 0.1667, 0.8333, 0.4819], ["Ga", 0.0, 0.0, 0.4819], ["Ga", 0.1667, 0.3333, 0.4819], ["Ga", 0.3333, 0.6667, 0.4819], ["Ga", 0.3333, 0.1667, 0.4819], ["Ga", 0.5, 0.5, 0.4819], ["Ga", 0.6667, 0.8333, 0.4819], ["Ga", 0.5, 0.0, 0.4819], ["Ga", 0.6667, 0.3333, 0.4819], ["Ga", 0.8333, 0.6667, 0.4819], ["Ga", 0.8333, 0.1667, 0.4819], ["N", 0.1667, 0.6667, 0.4684], ["N", 0.3333, 1.0, 0.4684], ["N", 0.1667, 0.1667, 0.4684], ["N", 0.3333, 0.5, 0.4684], ["N", 0.5, 0.8333, 0.4684], ["N", 0.5, 0.3333, 0.4684], ["N", 0.6667, 0.6667, 0.4684], ["N", 0.8333, 1.0, 0.4684], ["N", 0.6667, 0.1667, 0.4684], ["N", 0.8333, 0.5, 0.4684], ["N", 0.0, 0.8333, 0.4684], ["N", 1.0, 0.3333, 0.4684], ["Ga", 0.1667, 0.6667, 0.4271], ["Ga", 0.3333, 1.0, 0.4271], ["Ga", 0.1667, 0.1667, 0.4271], ["Ga", 0.3333, 0.5, 0.4271], ["Ga", 0.5, 0.8333, 0.4271], ["Ga", 0.5, 0.3333, 0.4271], ["Ga", 0.6667, 0.6667, 0.4271], ["Ga", 0.8333, 1.0, 0.4271], ["Ga", 0.6667, 0.1667, 0.4271], ["Ga", 0.8333, 0.5, 0.4271], ["Ga", 0.0, 0.8333, 0.4271], ["Ga", 1.0, 0.3333, 0.4271], ["N", 0.0, 0.5, 0.4137], ["N", 0.1667, 0.8333, 0.4137], ["N", 0.0, 0.0, 0.4137], ["N", 0.1667, 0.3333, 0.4137], ["N", 0.3333, 0.6667, 0.4137], ["N", 0.3333, 0.1667, 0.4137], ["N", 0.5, 0.5, 0.4137], ["N", 0.6667, 0.8333, 0.4137], ["N", 0.5, 0.0, 0.4137], ["N", 0.6667, 0.3333, 0.4137], ["N", 0.8333, 0.6667, 0.4137], ["N", 0.8333, 0.1667, 0.4137], ["Ga", 0.0, 0.5, 0.3724], ["Ga", 0.1667, 0.8333, 0.3724], ["Ga", 0.0, 0.0, 0.3724], ["Ga", 0.1667, 0.3333, 0.3724], ["Ga", 0.3333, 0.6667, 0.3724], ["Ga", 0.3333, 0.1667, 0.3724], ["Ga", 0.5, 0.5, 0.3724], ["Ga", 0.6667, 0.8333, 0.3724], ["Ga", 0.5, 0.0, 0.3724], ["Ga", 0.6667, 0.3333, 0.3724], ["Ga", 0.8333, 0.6667, 0.3724], ["Ga", 0.8333, 0.1667, 0.3724], ["N", 0.1667, 0.6667, 0.3589], ["N", 0.3333, 1.0, 0.3589], ["N", 0.1667, 0.1667, 0.3589], ["N", 0.3333, 0.5, 0.3589], ["N", 0.5, 0.8333, 0.3589], ["N", 0.5, 0.3333, 0.3589], ["N", 0.6667, 0.6667, 0.3589], ["N", 0.8333, 1.0, 0.3589], ["N", 0.6667, 0.1667, 0.3589], ["N", 0.8333, 0.5, 0.3589], ["N", 0.0, 0.8333, 0.3589], ["N", 1.0, 0.3333, 0.3589], ["H", 0.3333, 1.0, 0.3374], ["H", 0.1667, 0.1667, 0.3374], ["H", 0.3333, 0.5, 0.3374], ["H", 0.5, 0.8333, 0.3374], ["H", 0.6667, 0.6667, 0.3374], ["H", 0.6667, 0.1667, 0.3374], ["H", 0.8333, 0.5, 0.3374], ["H", 0.0, 0.8333, 0.3374], ["H", 1.0, 0.3333, 0.3374], ["Ga", 0.0023, 0.4978, 0.0015], ["Ga", 0.1673, 0.8306, 0.0018], ["Ga", 0.9995, 0.9976, 0.0018], ["Ga", 0.1753, 0.3334, 0.0032], ["Ga", 0.3367, 0.6619, 0.999], ["Ga", 0.3339, 0.1611, 0.995], ["Ga", 0.5044, 0.4994, 0.0017], ["Ga", 0.6701, 0.8328, 0.9983], ["Ga", 0.5009, 0.9971, 0.9989], ["Ga", 0.6687, 0.336, 0.0029], ["Ga", 0.8386, 0.665, 0.997], ["Ga", 0.8336, 0.1684, 0.9974], ["N", 0.1706, 0.6644, 0.0132], ["N", 0.3345, 0.9988, 0.0131], ["N", 0.1713, 0.1623, 0.0131], ["N", 0.3389, 0.5003, 0.0153], ["N", 0.5021, 0.8306, 0.0124], ["N", 0.4948, 0.3274, 0.0133], ["N", 0.6729, 0.6676, 0.0126], ["N", 0.8327, 0.002, 0.0132], ["N", 0.6676, 0.1655, 0.0132], ["N", 0.838, 0.5023, 0.0143], ["N", 0.0004, 0.8304, 0.0136], ["N", 0.0035, 0.3307, 0.0133], ["Ga", 0.168, 0.6665, 0.0547], ["Ga", 0.3342, 0.0012, 0.0542], ["Ga", 0.1683, 0.1654, 0.0545], ["Ga", 0.3344, 0.5008, 0.0556], ["Ga", 0.5006, 0.8331, 0.054], ["Ga", 0.4978, 0.3316, 0.0545], ["Ga", 0.6683, 0.6676, 0.0541], ["Ga", 0.8327, 0.0006, 0.0543], ["Ga", 0.6669, 0.1657, 0.0544], ["Ga", 0.8342, 0.5013, 0.055], ["Ga", 0.9994, 0.832, 0.0547], ["Ga", 0.9995, 0.3321, 0.0547], ["N", 0.0, 0.5, 0.0682], ["N", 0.1667, 0.8333, 0.0682], ["N", 0.0, 0.0, 0.0682], ["N", 0.1667, 0.3333, 0.0682], ["N", 0.3333, 0.6667, 0.0682], ["N", 0.3333, 0.1667, 0.0682], ["N", 0.5, 0.5, 0.0682], ["N", 0.6667, 0.8333, 0.0682], ["N", 0.5, 0.0, 0.0682], ["N", 0.6667, 0.3333, 0.0682], ["N", 0.8333, 0.6667, 0.0682], ["N", 0.8333, 0.1667, 0.0682], ["Ga", 0.0, 0.5, 0.1095], ["Ga", 0.1667, 0.8333, 0.1095], ["Ga", 0.0, 0.0, 0.1095], ["Ga", 0.1667, 0.3333, 0.1095], ["Ga", 0.3333, 0.6667, 0.1095], ["Ga", 0.3333, 0.1667, 0.1095], ["Ga", 0.5, 0.5, 0.1095], ["Ga", 0.6667, 0.8333, 0.1095], ["Ga", 0.5, 0.0, 0.1095], ["Ga", 0.6667, 0.3333, 0.1095], ["Ga", 0.8333, 0.6667, 0.1095], ["Ga", 0.8333, 0.1667, 0.1095], ["N", 0.1667, 0.6667, 0.123], ["N", 0.3333, 1.0, 0.123], ["N", 0.1667, 0.1667, 0.123], ["N", 0.3333, 0.5, 0.123], ["N", 0.5, 0.8333, 0.123], ["N", 0.5, 0.3333, 0.123], ["N", 0.6667, 0.6667, 0.123], ["N", 0.8333, 1.0, 0.123], ["N", 0.6667, 0.1667, 0.123], ["N", 0.8333, 0.5, 0.123], ["N", 0.0, 0.8333, 0.123], ["N", 1.0, 0.3333, 0.123], ["Ga", 0.1667, 0.6667, 0.1642], ["Ga", 0.3333, 1.0, 0.1642], ["Ga", 0.1667, 0.1667, 0.1642], ["Ga", 0.3333, 0.5, 0.1642], ["Ga", 0.5, 0.8333, 0.1642], ["Ga", 0.5, 0.3333, 0.1642], ["Ga", 0.6667, 0.6667, 0.1642], ["Ga", 0.8333, 1.0, 0.1642], ["Ga", 0.6667, 0.1667, 0.1642], ["Ga", 0.8333, 0.5, 0.1642], ["Ga", 0.0, 0.8333, 0.1642], ["Ga", 1.0, 0.3333, 0.1642], ["N", 0.0, 0.5, 0.1777], ["N", 0.1667, 0.8333, 0.1777], ["N", 0.0, 0.0, 0.1777], ["N", 0.1667, 0.3333, 0.1777], ["N", 0.3333, 0.6667, 0.1777], ["N", 0.3333, 0.1667, 0.1777], ["N", 0.5, 0.5, 0.1777], ["N", 0.6667, 0.8333, 0.1777], ["N", 0.5, 0.0, 0.1777], ["N", 0.6667, 0.3333, 0.1777], ["N", 0.8333, 0.6667, 0.1777], ["N", 0.8333, 0.1667, 0.1777], ["Ga", 0.0, 0.5, 0.219], ["Ga", 0.1667, 0.8333, 0.219], ["Ga", 0.0, 0.0, 0.219], ["Ga", 0.1667, 0.3333, 0.219], ["Ga", 0.3333, 0.6667, 0.219], ["Ga", 0.3333, 0.1667, 0.219], ["Ga", 0.5, 0.5, 0.219], ["Ga", 0.6667, 0.8333, 0.219], ["Ga", 0.5, 0.0, 0.219], ["Ga", 0.6667, 0.3333, 0.219], ["Ga", 0.8333, 0.6667, 0.219], ["Ga", 0.8333, 0.1667, 0.219], ["N", 0.1667, 0.6667, 0.2325], ["N", 0.3333, 1.0, 0.2325], ["N", 0.1667, 0.1667, 0.2325], ["N", 0.3333, 0.5, 0.2325], ["N", 0.5, 0.8333, 0.2325], ["N", 0.5, 0.3333, 0.2325], ["N", 0.6667, 0.6667, 0.2325], ["N", 0.8333, 1.0, 0.2325], ["N", 0.6667, 0.1667, 0.2325], ["N", 0.8333, 0.5, 0.2325], ["N", 0.0, 0.8333, 0.2325], ["N", 1.0, 0.3333, 0.2325], ["H", 0.3333, 1.0, 0.2539], ["H", 0.1667, 0.1667, 0.2539], ["H", 0.3333, 0.5, 0.2539], ["H", 0.5, 0.8333, 0.2539], ["H", 0.6667, 0.6667, 0.2539], ["H", 0.6667, 0.1667, 0.2539], ["H", 0.8333, 0.5, 0.2539], ["H", 0.0, 0.8333, 0.2539], ["H", 1.0, 0.3333, 0.2539], ["O", 0.3348, 0.8951, 0.6883], ["O", 0.3948, 0.2703, 0.8687], ["O", 0.0111, 0.0985, 0.7267], ["O", 0.3352, 0.6172, 0.9614], ["Sc", 0.6428, 0.8015, 0.8842], ["O", 0.8252, 0.3615, 0.6784], ["O", 0.313, 0.9271, 0.9142], ["O", 0.7081, 0.3425, 0.8669], ["N", 0.8626, 0.8176, 0.75], ["N", 0.8406, 0.4134, 0.9171], ["N", 0.4858, 0.9918, 0.9586], ["Si", 0.2625, 0.6622, 0.8433], ["Sc", 0.8063, 0.101, 0.7123], ["O", 0.9793, 0.7912, 0.9065], ["Sc", 0.3038, 0.5614, 0.7025], ["N", 0.5011, 0.015, 0.6333], ["Sc", 0.3225, 0.2532, 0.9121], ["Si", 0.1401, 0.5016, 0.6439], ["N", 0.1497, 0.9883, 0.7574], ["Sc", 0.0396, 0.1828, 0.9434], ["O", 0.9638, 0.9108, 0.6882], ["Sc", 0.0706, 0.7825, 0.7621], ["Si", 0.9698, 0.1722, 0.6433], ["O", 0.1025, 0.1202, 0.9105], ["Sc", 0.8602, 0.8473, 0.9386], ["N", 0.1224, 0.5079, 0.8525], ["O", 0.1932, 0.6511, 0.9111], ["O", 0.4154, 0.7014, 0.7331], ["O", 0.6371, 0.1371, 0.9089], ["O", 0.8898, 0.2741, 0.7359], ["O", 0.9263, 0.1117, 0.8351], ["O", 0.0378, 0.3446, 0.9226], ["O", 0.5397, 0.3399, 0.9137], ["O", 0.6219, 0.5362, 0.8324], ["O", 0.6911, 0.8506, 0.959], ["N", 0.1371, 0.5454, 0.678], ["O", 0.4696, 0.7394, 0.6808], ["Sc", 0.6693, 0.5145, 0.9381], ["Si", 0.5515, 0.8096, 0.8222], ["Si", 0.8651, 0.7223, 0.8809], ["O", 0.1551, 0.0472, 0.8482], ["Sc", 0.6353, 0.7411, 0.7459], ["O", 0.8292, 0.663, 0.6263], ["O", 0.4628, 0.5745, 0.7731], ["Sc", 0.4503, 0.5039, 0.8118], ["N", 0.1588, 0.2835, 0.8639], ["O", 0.8333, 0.1725, 0.6294], ["N", 0.9343, 0.6712, 0.6744], ["N", 0.513, 0.4689, 0.6357], ["Sc", 0.6476, 0.981, 0.9357], ["Si", 0.3305, 0.86, 0.7967], ["O", 0.2155, 0.3378, 0.9641], ["O", 0.6655, 0.3654, 0.9649], ["O", 0.5242, 0.2428, 0.669], ["O", 0.882, 0.3246, 0.821], ["Si", 0.2565, 0.2226, 0.8496], ["Sc", 0.4889, 0.8844, 0.711], ["Sc", 0.9688, 0.4527, 0.7106], ["Sc", 0.133, 0.7349, 0.6868], ["Sc", 0.0732, 0.3277, 0.8276], ["Sc", 0.3386, 0.0309, 0.6559], ["Sc", 0.2903, 0.5965, 0.7662], ["N", 0.3395, 0.1282, 0.9534], ["O", 0.8491, 0.8466, 0.8618], ["O", 0.6314, 0.9159, 0.8486], ["Sc", 0.1771, 0.4485, 0.8928], ["N", 0.3539, 0.195, 0.6288], ["N", 0.853, 0.6726, 0.9567], ["O", 0.2023, 0.1421, 0.6816], ["Sc", 0.1409, 0.8449, 0.8432], ["O", 0.6663, 0.7832, 0.8059], ["O", 0.2883, 0.6271, 0.629], ["N", 0.41, 0.6531, 0.833], ["O", 0.014, 0.8331, 0.8061], ["N", 0.2895, 0.8012, 0.8636], ["Sc", 0.5947, 0.4391, 0.8723], ["Sc", 0.8678, 0.721, 0.711], ["Sc", 0.9876, 0.0755, 0.8741], ["O", 0.9985, 0.4952, 0.9619], ["O", 0.497, 0.502, 0.9616], ["Sc", 0.6721, 0.1816, 0.6579], ["O", 0.6702, 0.3394, 0.6261], ["Si", 0.3477, 0.4877, 0.9491], ["O", 0.9875, 0.0419, 0.6295], ["O", 0.3813, 0.4631, 0.6831], ["N", 0.3373, 0.4463, 0.9147], ["O", 0.1586, 0.4143, 0.789], ["Sc", 0.0253, 0.6652, 0.9349], ["O", 0.2773, 0.8001, 0.7653], ["O", 0.2135, 0.7142, 0.8137], ["O", 0.2957, 0.2744, 0.8164], ["O", 0.8551, 0.2342, 0.8759], ["O", 0.6104, 0.7829, 0.6321], ["N", 0.9253, 0.6632, 0.8536], ["Si", 0.044, 0.0791, 0.6926], ["Si", 0.9952, 0.985, 0.7535], ["Sc", 0.8161, 0.7401, 0.8232], ["N", 0.1263, 0.336, 0.634], ["Sc", 0.9733, 0.8332, 0.6475], ["O", 0.1796, 0.8284, 0.9614], ["Sc", 0.4579, 0.8198, 0.6444], ["O", 0.6614, 0.6605, 0.7068], ["N", 0.1648, 0.8634, 0.6363], ["Sc", 0.2886, 0.3101, 0.6555], ["Si", 0.3247, 0.7981, 0.8986], ["O", 0.0086, 0.5016, 0.627], ["N", 0.6998, 0.6331, 0.896], ["Si", 0.7563, 0.2795, 0.8939], ["O", 0.9907, 0.0019, 0.9629], ["Sc", 0.9176, 0.4687, 0.8507], ["Sc", 0.7699, 0.1346, 0.8395], ["Si", 0.9171, 0.3555, 0.9414], ["Sc", 0.1655, 0.0539, 0.7979], ["N", 0.8404, 0.1898, 0.9568], ["Sc", 0.5573, 0.2063, 0.9409], ["O", 0.1671, 0.4608, 0.7344], ["O", 0.4855, 0.8201, 0.9045], ["Si", 0.3225, 0.9642, 0.9482], ["O", 0.7895, 0.9514, 0.907], ["N", 0.9557, 0.1533, 0.6783], ["O", 0.0093, 0.0989, 0.7786], ["O", 0.6392, 0.0519, 0.6891], ["N", 0.0176, 0.6533, 0.7265], ["O", 0.6709, 0.9291, 0.7338], ["Sc", 0.0497, 0.2839, 0.7575], ["O", 0.4902, 0.8898, 0.8015], ["Sc", 0.8525, 0.5114, 0.6492], ["Sc", 0.5664, 0.6268, 0.6677], ["Si", 0.5192, 0.317, 0.6394], ["O", 0.2986, 0.9763, 0.8093]]}, "structure_after_r2scan": {"lattice_angstrom": [[9.567, 5.524, 0.0], [-9.567, 5.524, 0.0], [0.0, 0.0, 47.446]], "sites_fractional": [["Ga", 0.0006, 0.5026, 0.5881], ["Ga", 0.1685, 0.8417, 0.5962], ["Ga", 0.9971, 0.0073, 0.5903], ["Ga", 0.163, 0.3348, 0.5922], ["Ga", 0.3255, 0.6611, 0.5894], ["Ga", 0.3317, 0.1685, 0.5905], ["Ga", 0.504, 0.4979, 0.5952], ["Ga", 0.6574, 0.8253, 0.5939], ["Ga", 0.4969, 0.0064, 0.594], ["Ga", 0.6679, 0.335, 0.5864], ["Ga", 0.8303, 0.6691, 0.5891], ["Ga", 0.8279, 0.1661, 0.5901], ["N", 0.1652, 0.673, 0.5777], ["N", 0.3311, 0.0011, 0.5779], ["N", 0.1643, 0.171, 0.5777], ["N", 0.3344, 0.4971, 0.5792], ["N", 0.4943, 0.8331, 0.5796], ["N", 0.5007, 0.3362, 0.5765], ["N", 0.6606, 0.6647, 0.578], ["N", 0.8234, 0.9954, 0.5786], ["N", 0.6644, 0.1654, 0.577], ["N", 0.8352, 0.5034, 0.5764], ["N", 0.0007, 0.8402, 0.5788], ["N", 0.9973, 0.3325, 0.5771], ["Ga", 0.1671, 0.6694, 0.5366], ["Ga", 0.3328, 0.9993, 0.5374], ["Ga", 0.1668, 0.1675, 0.5366], ["Ga", 0.3343, 0.4989, 0.5373], ["Ga", 0.4999, 0.8343, 0.5377], ["Ga", 0.4991, 0.3343, 0.5362], ["Ga", 0.6645, 0.666, 0.537], ["Ga", 0.8312, 0.9982, 0.537], ["Ga", 0.6656, 0.1651, 0.5361], ["Ga", 0.8339, 0.5009, 0.5355], ["Ga", 0.0019, 0.835, 0.5373], ["Ga", 0.0001, 0.3328, 0.5361], ["N", 0.0, 0.5, 0.5231], ["N", 0.1667, 0.8333, 0.5231], ["N", 0.0, 0.0, 0.5231], ["N", 0.1667, 0.3333, 0.5231], ["N", 0.3333, 0.6667, 0.5231], ["N", 0.3333, 0.1667, 0.5231], ["N", 0.5, 0.5, 0.5231], ["N", 0.6667, 0.8333, 0.5231], ["N", 0.5, 0.0, 0.5231], ["N", 0.6667, 0.3333, 0.5231], ["N", 0.8333, 0.6667, 0.5231], ["N", 0.8333, 0.1667, 0.5231], ["Ga", 0.0, 0.5, 0.4819], ["Ga", 0.1667, 0.8333, 0.4819], ["Ga", 0.0, 0.0, 0.4819], ["Ga", 0.1667, 0.3333, 0.4819], ["Ga", 0.3333, 0.6667, 0.4819], ["Ga", 0.3333, 0.1667, 0.4819], ["Ga", 0.5, 0.5, 0.4819], ["Ga", 0.6667, 0.8333, 0.4819], ["Ga", 0.5, 0.0, 0.4819], ["Ga", 0.6667, 0.3333, 0.4819], ["Ga", 0.8333, 0.6667, 0.4819], ["Ga", 0.8333, 0.1667, 0.4819], ["N", 0.1667, 0.6667, 0.4684], ["N", 0.3333, 1.0, 0.4684], ["N", 0.1667, 0.1667, 0.4684], ["N", 0.3333, 0.5, 0.4684], ["N", 0.5, 0.8333, 0.4684], ["N", 0.5, 0.3333, 0.4684], ["N", 0.6667, 0.6667, 0.4684], ["N", 0.8333, 1.0, 0.4684], ["N", 0.6667, 0.1667, 0.4684], ["N", 0.8333, 0.5, 0.4684], ["N", 0.0, 0.8333, 0.4684], ["N", 1.0, 0.3333, 0.4684], ["Ga", 0.1667, 0.6667, 0.4271], ["Ga", 0.3333, 1.0, 0.4271], ["Ga", 0.1667, 0.1667, 0.4271], ["Ga", 0.3333, 0.5, 0.4271], ["Ga", 0.5, 0.8333, 0.4271], ["Ga", 0.5, 0.3333, 0.4271], ["Ga", 0.6667, 0.6667, 0.4271], ["Ga", 0.8333, 1.0, 0.4271], ["Ga", 0.6667, 0.1667, 0.4271], ["Ga", 0.8333, 0.5, 0.4271], ["Ga", 0.0, 0.8333, 0.4271], ["Ga", 1.0, 0.3333, 0.4271], ["N", 0.0, 0.5, 0.4137], ["N", 0.1667, 0.8333, 0.4137], ["N", 0.0, 0.0, 0.4137], ["N", 0.1667, 0.3333, 0.4137], ["N", 0.3333, 0.6667, 0.4137], ["N", 0.3333, 0.1667, 0.4137], ["N", 0.5, 0.5, 0.4137], ["N", 0.6667, 0.8333, 0.4137], ["N", 0.5, 0.0, 0.4137], ["N", 0.6667, 0.3333, 0.4137], ["N", 0.8333, 0.6667, 0.4137], ["N", 0.8333, 0.1667, 0.4137], ["Ga", 0.0, 0.5, 0.3724], ["Ga", 0.1667, 0.8333, 0.3724], ["Ga", 0.0, 0.0, 0.3724], ["Ga", 0.1667, 0.3333, 0.3724], ["Ga", 0.3333, 0.6667, 0.3724], ["Ga", 0.3333, 0.1667, 0.3724], ["Ga", 0.5, 0.5, 0.3724], ["Ga", 0.6667, 0.8333, 0.3724], ["Ga", 0.5, 0.0, 0.3724], ["Ga", 0.6667, 0.3333, 0.3724], ["Ga", 0.8333, 0.6667, 0.3724], ["Ga", 0.8333, 0.1667, 0.3724], ["N", 0.1667, 0.6667, 0.3589], ["N", 0.3333, 1.0, 0.3589], ["N", 0.1667, 0.1667, 0.3589], ["N", 0.3333, 0.5, 0.3589], ["N", 0.5, 0.8333, 0.3589], ["N", 0.5, 0.3333, 0.3589], ["N", 0.6667, 0.6667, 0.3589], ["N", 0.8333, 1.0, 0.3589], ["N", 0.6667, 0.1667, 0.3589], ["N", 0.8333, 0.5, 0.3589], ["N", 0.0, 0.8333, 0.3589], ["N", 1.0, 0.3333, 0.3589], ["H", 0.3333, 1.0, 0.3374], ["H", 0.1667, 0.1667, 0.3374], ["H", 0.3333, 0.5, 0.3374], ["H", 0.5, 0.8333, 0.3374], ["H", 0.6667, 0.6667, 0.3374], ["H", 0.6667, 0.1667, 0.3374], ["H", 0.8333, 0.5, 0.3374], ["H", 0.0, 0.8333, 0.3374], ["H", 1.0, 0.3333, 0.3374], ["Ga", 0.0027, 0.4988, 0.0019], ["Ga", 0.1678, 0.8316, 0.0017], ["Ga", 0.9992, 0.9982, 0.0019], ["Ga", 0.175, 0.3338, 0.0035], ["Ga", 0.3367, 0.6623, 0.9991], ["Ga", 0.3341, 0.1618, 0.995], ["Ga", 0.5038, 0.4997, 0.002], ["Ga", 0.6703, 0.8335, 0.9984], ["Ga", 0.5009, 0.9977, 0.999], ["Ga", 0.6685, 0.3367, 0.0031], ["Ga", 0.8385, 0.6655, 0.9972], ["Ga", 0.8337, 0.1691, 0.9978], ["N", 0.1712, 0.6656, 0.0133], ["N", 0.3347, 0.9996, 0.0132], ["N", 0.1712, 0.163, 0.0132], ["N", 0.3387, 0.5009, 0.0154], ["N", 0.5021, 0.8309, 0.0125], ["N", 0.4947, 0.3281, 0.0136], ["N", 0.6724, 0.6679, 0.0127], ["N", 0.8327, 0.0025, 0.0134], ["N", 0.6675, 0.1664, 0.0133], ["N", 0.8382, 0.5026, 0.0144], ["N", 0.0011, 0.8313, 0.0136], ["N", 0.0039, 0.3318, 0.0136], ["Ga", 0.168, 0.6667, 0.0547], ["Ga", 0.3342, 0.0013, 0.0542], ["Ga", 0.1684, 0.1655, 0.0545], ["Ga", 0.3345, 0.5009, 0.0556], ["Ga", 0.5006, 0.8331, 0.0539], ["Ga", 0.4976, 0.3315, 0.0546], ["Ga", 0.6683, 0.6677, 0.0541], ["Ga", 0.8325, 0.0006, 0.0543], ["Ga", 0.6668, 0.1658, 0.0544], ["Ga", 0.8341, 0.5015, 0.0551], ["Ga", 0.9994, 0.8323, 0.0546], ["Ga", 0.9995, 0.3322, 0.0548], ["N", 0.0, 0.5, 0.0682], ["N", 0.1667, 0.8333, 0.0682], ["N", 0.0, 0.0, 0.0682], ["N", 0.1667, 0.3333, 0.0682], ["N", 0.3333, 0.6667, 0.0682], ["N", 0.3333, 0.1667, 0.0682], ["N", 0.5, 0.5, 0.0682], ["N", 0.6667, 0.8333, 0.0682], ["N", 0.5, 0.0, 0.0682], ["N", 0.6667, 0.3333, 0.0682], ["N", 0.8333, 0.6667, 0.0682], ["N", 0.8333, 0.1667, 0.0682], ["Ga", 0.0, 0.5, 0.1095], ["Ga", 0.1667, 0.8333, 0.1095], ["Ga", 0.0, 0.0, 0.1095], ["Ga", 0.1667, 0.3333, 0.1095], ["Ga", 0.3333, 0.6667, 0.1095], ["Ga", 0.3333, 0.1667, 0.1095], ["Ga", 0.5, 0.5, 0.1095], ["Ga", 0.6667, 0.8333, 0.1095], ["Ga", 0.5, 0.0, 0.1095], ["Ga", 0.6667, 0.3333, 0.1095], ["Ga", 0.8333, 0.6667, 0.1095], ["Ga", 0.8333, 0.1667, 0.1095], ["N", 0.1667, 0.6667, 0.123], ["N", 0.3333, 1.0, 0.123], ["N", 0.1667, 0.1667, 0.123], ["N", 0.3333, 0.5, 0.123], ["N", 0.5, 0.8333, 0.123], ["N", 0.5, 0.3333, 0.123], ["N", 0.6667, 0.6667, 0.123], ["N", 0.8333, 1.0, 0.123], ["N", 0.6667, 0.1667, 0.123], ["N", 0.8333, 0.5, 0.123], ["N", 0.0, 0.8333, 0.123], ["N", 1.0, 0.3333, 0.123], ["Ga", 0.1667, 0.6667, 0.1642], ["Ga", 0.3333, 1.0, 0.1642], ["Ga", 0.1667, 0.1667, 0.1642], ["Ga", 0.3333, 0.5, 0.1642], ["Ga", 0.5, 0.8333, 0.1642], ["Ga", 0.5, 0.3333, 0.1642], ["Ga", 0.6667, 0.6667, 0.1642], ["Ga", 0.8333, 1.0, 0.1642], ["Ga", 0.6667, 0.1667, 0.1642], ["Ga", 0.8333, 0.5, 0.1642], ["Ga", 0.0, 0.8333, 0.1642], ["Ga", 1.0, 0.3333, 0.1642], ["N", 0.0, 0.5, 0.1777], ["N", 0.1667, 0.8333, 0.1777], ["N", 0.0, 0.0, 0.1777], ["N", 0.1667, 0.3333, 0.1777], ["N", 0.3333, 0.6667, 0.1777], ["N", 0.3333, 0.1667, 0.1777], ["N", 0.5, 0.5, 0.1777], ["N", 0.6667, 0.8333, 0.1777], ["N", 0.5, 0.0, 0.1777], ["N", 0.6667, 0.3333, 0.1777], ["N", 0.8333, 0.6667, 0.1777], ["N", 0.8333, 0.1667, 0.1777], ["Ga", 0.0, 0.5, 0.219], ["Ga", 0.1667, 0.8333, 0.219], ["Ga", 0.0, 0.0, 0.219], ["Ga", 0.1667, 0.3333, 0.219], ["Ga", 0.3333, 0.6667, 0.219], ["Ga", 0.3333, 0.1667, 0.219], ["Ga", 0.5, 0.5, 0.219], ["Ga", 0.6667, 0.8333, 0.219], ["Ga", 0.5, 0.0, 0.219], ["Ga", 0.6667, 0.3333, 0.219], ["Ga", 0.8333, 0.6667, 0.219], ["Ga", 0.8333, 0.1667, 0.219], ["N", 0.1667, 0.6667, 0.2325], ["N", 0.3333, 1.0, 0.2325], ["N", 0.1667, 0.1667, 0.2325], ["N", 0.3333, 0.5, 0.2325], ["N", 0.5, 0.8333, 0.2325], ["N", 0.5, 0.3333, 0.2325], ["N", 0.6667, 0.6667, 0.2325], ["N", 0.8333, 1.0, 0.2325], ["N", 0.6667, 0.1667, 0.2325], ["N", 0.8333, 0.5, 0.2325], ["N", 0.0, 0.8333, 0.2325], ["N", 1.0, 0.3333, 0.2325], ["H", 0.3333, 1.0, 0.2539], ["H", 0.1667, 0.1667, 0.2539], ["H", 0.3333, 0.5, 0.2539], ["H", 0.5, 0.8333, 0.2539], ["H", 0.6667, 0.6667, 0.2539], ["H", 0.6667, 0.1667, 0.2539], ["H", 0.8333, 0.5, 0.2539], ["H", 0.0, 0.8333, 0.2539], ["H", 1.0, 0.3333, 0.2539], ["O", 0.3418, 0.8919, 0.6877], ["O", 0.3932, 0.2647, 0.8694], ["O", 0.0156, 0.0947, 0.7271], ["O", 0.3354, 0.6173, 0.9616], ["Sc", 0.6428, 0.8011, 0.8841], ["O", 0.8307, 0.3628, 0.6788], ["O", 0.3153, 0.9288, 0.9143], ["O", 0.7074, 0.3433, 0.8676], ["N", 0.8655, 0.814, 0.7504], ["N", 0.8407, 0.416, 0.918], ["N", 0.4863, 0.9925, 0.9589], ["Si", 0.2657, 0.6609, 0.8441], ["Sc", 0.8116, 0.0991, 0.713], ["O", 0.9786, 0.7908, 0.9069], ["Sc", 0.3123, 0.5607, 0.703], ["N", 0.5048, 0.0156, 0.6338], ["Sc", 0.3208, 0.2498, 0.9126], ["Si", 0.1441, 0.5025, 0.6443], ["N", 0.1524, 0.9809, 0.7577], ["Sc", 0.0382, 0.1835, 0.9434], ["O", 0.9678, 0.9099, 0.6885], ["Sc", 0.072, 0.7751, 0.7628], ["Si", 0.9745, 0.1739, 0.6438], ["O", 0.0996, 0.1183, 0.9107], ["Sc", 0.8609, 0.8492, 0.9385], ["N", 0.1246, 0.5071, 0.8531], ["O", 0.1941, 0.652, 0.9117], ["O", 0.4213, 0.7017, 0.7337], ["O", 0.6419, 0.1395, 0.9091], ["O", 0.8965, 0.2718, 0.7367], ["O", 0.9226, 0.1123, 0.8361], ["O", 0.038, 0.3473, 0.9233], ["O", 0.5389, 0.3398, 0.9141], ["O", 0.6241, 0.5335, 0.8333], ["O", 0.6917, 0.8522, 0.9593], ["N", 0.1443, 0.5443, 0.6787], ["O", 0.4792, 0.7407, 0.6817], ["Sc", 0.6668, 0.5147, 0.9384], ["Si", 0.5541, 0.8074, 0.8232], ["Si", 0.8644, 0.7202, 0.8814], ["O", 0.1555, 0.0439, 0.8481], ["Sc", 0.6401, 0.7383, 0.7459], ["O", 0.8304, 0.6651, 0.6273], ["O", 0.4672, 0.5744, 0.7741], ["Sc", 0.4542, 0.503, 0.8126], ["N", 0.159, 0.2796, 0.8639], ["O", 0.8372, 0.1739, 0.6301], ["N", 0.9439, 0.6747, 0.6746], ["N", 0.518, 0.469, 0.6357], ["Sc", 0.6463, 0.9791, 0.9354], ["Si", 0.333, 0.8553, 0.7971], ["O", 0.2139, 0.3377, 0.9645], ["O", 0.6632, 0.3654, 0.9653], ["O", 0.5286, 0.2457, 0.6693], ["O", 0.881, 0.3251, 0.8215], ["Si", 0.2578, 0.2196, 0.8497], ["Sc", 0.4956, 0.8843, 0.7116], ["Sc", 0.9735, 0.4465, 0.7109], ["Sc", 0.1385, 0.7314, 0.6882], ["Sc", 0.0721, 0.3258, 0.8281], ["Sc", 0.3417, 0.0296, 0.6561], ["Sc", 0.2948, 0.5928, 0.7665], ["N", 0.34, 0.1291, 0.9535], ["O", 0.8484, 0.8433, 0.862], ["O", 0.6322, 0.9176, 0.8491], ["Sc", 0.1757, 0.445, 0.8929], ["N", 0.3578, 0.1951, 0.6291], ["N", 0.8524, 0.6735, 0.9571], ["O", 0.2077, 0.1407, 0.6822], ["Sc", 0.1423, 0.8413, 0.8435], ["O", 0.669, 0.7792, 0.8077], ["O", 0.2913, 0.6287, 0.6294], ["N", 0.414, 0.6515, 0.8346], ["O", 0.0181, 0.8274, 0.8068], ["N", 0.291, 0.8, 0.8641], ["Sc", 0.592, 0.4369, 0.8731], ["Sc", 0.872, 0.7186, 0.7113], ["Sc", 0.9886, 0.0704, 0.8737], ["O", 0.9986, 0.4972, 0.9626], ["O", 0.4951, 0.5011, 0.962], ["Sc", 0.6766, 0.1832, 0.6587], ["O", 0.6743, 0.3389, 0.6263], ["Si", 0.346, 0.4867, 0.9493], ["O", 0.9918, 0.0441, 0.6297], ["O", 0.3891, 0.4641, 0.6828], ["N", 0.3354, 0.4428, 0.9151], ["O", 0.1608, 0.4122, 0.7896], ["Sc", 0.0245, 0.6646, 0.935], ["O", 0.2775, 0.7929, 0.7659], ["O", 0.2165, 0.7124, 0.8146], ["O", 0.3007, 0.2715, 0.8167], ["O", 0.8627, 0.2459, 0.8761], ["O", 0.6106, 0.7831, 0.6322], ["N", 0.9264, 0.6616, 0.8545], ["Si", 0.0489, 0.0778, 0.6929], ["Si", 0.9997, 0.9807, 0.7537], ["Sc", 0.8177, 0.734, 0.8238], ["N", 0.1303, 0.3374, 0.6343], ["Sc", 0.9788, 0.8348, 0.6478], ["O", 0.1803, 0.8294, 0.9614], ["Sc", 0.4593, 0.8203, 0.6459], ["O", 0.6667, 0.6595, 0.7067], ["N", 0.1698, 0.8673, 0.6359], ["Sc", 0.2923, 0.309, 0.6561], ["Si", 0.3254, 0.7983, 0.8991], ["O", 0.0122, 0.5038, 0.6277], ["N", 0.6992, 0.6328, 0.8966], ["Si", 0.759, 0.2836, 0.8944], ["O", 0.9898, 0.0035, 0.9632], ["Sc", 0.9194, 0.4667, 0.8516], ["Sc", 0.7682, 0.1375, 0.8405], ["Si", 0.9174, 0.3578, 0.942], ["Sc", 0.1715, 0.0504, 0.7982], ["N", 0.8406, 0.1922, 0.9574], ["Sc", 0.5594, 0.2069, 0.941], ["O", 0.1767, 0.4542, 0.7345], ["O", 0.4859, 0.8203, 0.905], ["Si", 0.3233, 0.9653, 0.9482], ["O", 0.7888, 0.9508, 0.9072], ["N", 0.9625, 0.1542, 0.6788], ["O", 0.0162, 0.0947, 0.779], ["O", 0.6451, 0.0543, 0.69], ["N", 0.022, 0.6475, 0.7268], ["O", 0.6765, 0.9268, 0.7339], ["Sc", 0.057, 0.2803, 0.7579], ["O", 0.4919, 0.8832, 0.8016], ["Sc", 0.8547, 0.5127, 0.6499], ["Sc", 0.5739, 0.6292, 0.6675], ["Si", 0.5234, 0.3174, 0.6394], ["O", 0.3046, 0.9745, 0.8092]]}, "definitions": "The barrier for holes is the channel's valence edge less the insulator's, and that for electrons is the insulator's conduction edge less the channel's. By our own rule, the glass's valence edge passes over one filled level for every 20 anions, which in oxides usually puts it 0.2 to 0.7 eV under the highest, and with nitrogen can put it further. Its conduction edge passes over up to as many empty levels that are spread over fewer than ten atoms.", "run_times": ["r²SCAN and HSE06 on the channel's crystal (4 atoms): 11 s on 16 vCPUs (Intel Xeon).", "melt, quench and vibrations of the glass with PET-MAD, 6 runs (112 atoms): 2,162 to 3,816 s each on 4 vCPUs (AMD EPYC).", "r²SCAN relaxation of the glass in the DFT code, 6 runs (112 atoms): 128 to 988 s each on 16 vCPUs (AMD EPYC, Intel Xeon).", "levels of the glass in the DFT code, once with HSE06 and twice with dielectric-dependent PBE0, 6 runs (112 atoms): 221 to 437 s each on 16 vCPUs (AMD EPYC).", "melt and quench of the insulator on the channel with PET-MAD, 10 runs (298 atoms): 1,197 to 2,655 s each on 16 vCPUs (AMD EPYC, Intel Xeon).", "r²SCAN relaxation of the stack in the DFT code, 10 runs (388 atoms): 313 to 947 s each on 16 vCPUs (AMD EPYC, Intel Xeon)."]}